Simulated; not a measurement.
{"formula": "LaSF", "space_group": "P4/nmm", "property": "shifts of the vibrations at Γ with pressure", "method": {"name": "harmonic modes at Γ, from force constants by perturbation theory in r²SCAN, in cells with 2% less and more volume, with the shape and atoms relaxed", "program": "The DFT code, with our own scripts for the modes and their slopes", "known_error": "In our tests on 14 insulators without moments, half of 62 measured slopes, all under 10 cm⁻¹ per GPa, were met within 0.4, and nine in ten within 1.1."}, "notes": ["A Grüneisen parameter is −d ln ν/d ln V, and a slope is that times the frequency over the bulk modulus, both at zero pressure and 0 K.", "In our tests, two codes' Grüneisen parameters differed by up to 0.15 for lines above 170 cm⁻¹, and mostly by up to 0.4 for those from 90 to 150, and none under 90 was compared. For a line near 90 cm⁻¹ that pressure softens fast, they were −5.9 and −4.4.", "Polar modes are taken at their transverse frequencies.", "The remaining notes are on the crystal's structure and ground state.", "The gap in r²SCAN is typically 20 to 30% too narrow, by our tests."], "caution": "The crystal's structure or ground state is in some doubt; see the notes after the results.", "values": {"highest_mode_slope_cm-1_per_GPa": 4.7, "highest_mode_gruneisen_parameter": 1.36, "least_gruneisen_parameter_of_modes_from_50_cm-1": 1.36, "modes": [{"frequency_cm-1": 90, "symmetry": "Eg", "allowed_in": "Raman", "gruneisen_parameter": 2.0, "slope_cm-1_per_GPa": 1.8, "kinetic_energy_and_motion": "La 95%"}, {"frequency_cm-1": 163, "symmetry": "A1g", "allowed_in": "Raman", "gruneisen_parameter": 1.7, "slope_cm-1_per_GPa": 2.8, "kinetic_energy_and_motion": "La 99%"}, {"frequency_cm-1": 182, "symmetry": "A2u", "allowed_in": "infrared", "gruneisen_parameter": 3.17, "slope_cm-1_per_GPa": 5.8, "kinetic_energy_and_motion": "S 50%, La 27%, F 23%"}, {"frequency_cm-1": 187, "symmetry": "Eu", "allowed_in": "infrared", "gruneisen_parameter": 2.84, "slope_cm-1_per_GPa": 5.4, "kinetic_energy_and_motion": "S 59%, La 26%"}, {"frequency_cm-1": 205, "symmetry": "Eu", "allowed_in": "infrared", "gruneisen_parameter": 2.35, "slope_cm-1_per_GPa": 4.9, "kinetic_energy_and_motion": "F 75%, S 24%; stretches La–F"}, {"frequency_cm-1": 217, "symmetry": "Eg", "allowed_in": "Raman", "gruneisen_parameter": 1.86, "slope_cm-1_per_GPa": 4.1, "kinetic_energy_and_motion": "S 89%"}, {"frequency_cm-1": 247, "symmetry": "B1g", "allowed_in": "Raman", "gruneisen_parameter": 2.13, "slope_cm-1_per_GPa": 5.3, "kinetic_energy_and_motion": "F 100%; stretches La–F"}, {"frequency_cm-1": 253, "symmetry": "A1g", "allowed_in": "Raman", "gruneisen_parameter": 1.42, "slope_cm-1_per_GPa": 3.6, "kinetic_energy_and_motion": "S 99%"}, {"frequency_cm-1": 278, "symmetry": "Eg", "allowed_in": "Raman", "gruneisen_parameter": 1.63, "slope_cm-1_per_GPa": 4.6, "kinetic_energy_and_motion": "F 93%; stretches La–F"}, {"frequency_cm-1": 339, "symmetry": "A2u", "allowed_in": "infrared", "gruneisen_parameter": 1.36, "slope_cm-1_per_GPa": 4.7, "kinetic_energy_and_motion": "F 67%, S 33%; stretches La–F"}], "bulk_modulus_GPa": 99, "percent_change_of_axes_for_1_percent_of_volume": {"a": 0.31, "c": 0.38}}, "structure": {"origin_choice": 2, "cell": {"a": 4.055, "c": 6.972}, "sites": [["La", "2c", 0.25, 0.25, 0.2299], ["S", "2c", 0.25, 0.25, 0.6517], ["F", "2a", 0.75, 0.25, 0]], "relaxed_in": "r²SCAN", "starting_structure": "a measured one from the Crystallography Open Database"}, "ground_state": {"method": "r²SCAN", "program": "dft", "energy_above_hull_meV_per_atom": 0, "magnetic_order": "none"}, "notes_on_the_results": {"notes": ["A separate calculation of its harmonic spectrum, by frozen waves, found no imaginary mode at its own wavevectors.", "The remaining notes are on the crystal's structure and ground state.", "Learned potentials relaxed some other structures of this formula and put them higher, and DFT didn't calculate them, so one may still be lower."]}, "run_times": {"this_property": ["r²SCAN relaxation in a fixed cell, 5 runs (6 atoms, 384 k-points): from 14 s (1 step) to 26 s (4 steps) on 4 vCPUs (Intel Xeon), summing to 99 s.", "r²SCAN DFPT Γ-point phonons with their ground state, 3 runs (6 atoms, 128 k-points): 45 to 47 s each on 4 vCPUs (Intel Xeon), summing to 2.3 min.", "Together these used 16 vCPU-minutes."]}}